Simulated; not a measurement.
{"formula": "Ho3Si3O10F", "space_group": "P2_1/c", "property": "electric field gradients and quadrupole couplings", "method": {"name": "r²SCAN", "program": "our DFT code", "known_error": "In our tests on 74 crystals, 83 quadrupole couplings of various elements lay typically 10% from the measured ones, and within 25% four times in five, though small ones can be far off."}, "notes": ["The gradients are for atoms at rest. Vzz is the tensor's principal value of largest size. A coupling is the size of eQVzz/h, for the isotope's tabulated quadrupole moment Q (Stone, IAEA, INDC(NDS)-0833, 2021). A site's number counts its element's sites in the structure's order.", "Any hyperfine field from the 4f moments of Ho is left out.", "The remaining notes are on the crystal's structure and ground state.", "Ho is calculated as trivalent, with its 4f electrons held in the core, so their moment and levels are left out. Its PAW file is pslibrary's, regenerated with an added f projector that was set by agreement with VASP.", "The gap in r²SCAN is usually too narrow, but the 4f levels that are left out, above all Pr's and Tb's, can really lie inside a wide gap, and make the real one narrower still."], "caution": "Some of these results are doubtful; see the notes after them.", "structure": {"cell": {"a": 7.293, "b": 11.09, "c": 11.866, "beta": 120.29}, "sites": [["Ho", "4e", 0.0959, 0.2281, 0.1889], ["Ho", "4e", 0.244, 0.0318, 0.9813], ["Ho", "4e", 0.3053, 0.0982, 0.5042], ["Si", "4e", 0.214, 0.5367, 0.2082], ["Si", "4e", 0.2158, 0.587, 0.7409], ["Si", "4e", 0.3778, 0.7444, 0.1099], ["O", "4e", 0.0052, 0.6043, 0.1919], ["O", "4e", 0.0133, 0.1446, 0.8033], ["O", "4e", 0.1501, 0.0243, 0.1373], ["O", "4e", 0.1541, 0.0904, 0.6292], ["O", "4e", 0.2133, 0.68, 0.4824], ["O", "4e", 0.3031, 0.6074, 0.1217], ["O", "4e", 0.3503, 0.5505, 0.8926], ["O", "4e", 0.3874, 0.6787, 0.7318], ["O", "4e", 0.3971, 0.5213, 0.3617], ["O", "4e", 0.3957, 0.2265, 0.381], ["F", "4e", 0.2561, 0.2146, 0.0604]], "relaxed_in": "r²SCAN", "starting_structure": "a measured one from the Crystallography Open Database"}, "values": {"sites": {"Ho1": {"Vzz_1e21_V_per_m2": null}, "Ho2": {"Vzz_1e21_V_per_m2": null}, "Ho3": {"Vzz_1e21_V_per_m2": null}, "Si1": {"Vzz_1e21_V_per_m2": 2.68, "asymmetry": 0.17}, "Si2": {"Vzz_1e21_V_per_m2": -2.56, "asymmetry": 0.89}, "Si3": {"Vzz_1e21_V_per_m2": 3.02, "asymmetry": 0.75}, "O1": {"Vzz_1e21_V_per_m2": 5.35, "asymmetry": 0.6, "Vzz_axis": "towards a neighbouring Si", "isotope": "17O", "quadrupole_coupling_size_MHz": 3.31, "highest_NQR_line_MHz": 0.937}, "O2": {"Vzz_1e21_V_per_m2": 4.47, "asymmetry": 0.69, "Vzz_axis": "at 16° to its shortest bond (to Si)", "isotope": "17O", "quadrupole_coupling_size_MHz": 2.77, "highest_NQR_line_MHz": 0.771}, "O3": {"Vzz_1e21_V_per_m2": 3.71, "asymmetry": 0.23, "Vzz_axis": "at 15° to its shortest bond (to Si)", "isotope": "17O", "quadrupole_coupling_size_MHz": 2.3, "highest_NQR_line_MHz": 0.682}, "O4": {"Vzz_1e21_V_per_m2": 4.31, "asymmetry": 0.02, "Vzz_axis": "towards a neighbouring Si", "isotope": "17O", "quadrupole_coupling_size_MHz": 2.67, "highest_NQR_line_MHz": 0.801}, "O5": {"Vzz_1e21_V_per_m2": 4.89, "asymmetry": 0.56, "Vzz_axis": "at 13° to its shortest bond (to Si)", "isotope": "17O", "quadrupole_coupling_size_MHz": 3.03, "highest_NQR_line_MHz": 0.861}, "O6": {"Vzz_1e21_V_per_m2": 7.64, "asymmetry": 0.52, "Vzz_axis": "at 22° to its shortest bond (to Si)", "isotope": "17O", "quadrupole_coupling_size_MHz": 4.73, "highest_NQR_line_MHz": 1.35}, "O7": {"Vzz_1e21_V_per_m2": 4.16, "asymmetry": 0.12, "Vzz_axis": "towards a neighbouring Si", "isotope": "17O", "quadrupole_coupling_size_MHz": 2.57, "highest_NQR_line_MHz": 0.77}, "O8": {"Vzz_1e21_V_per_m2": 7.97, "asymmetry": 0.36, "Vzz_axis": "at 28° to its shortest bond (to Si)", "isotope": "17O", "quadrupole_coupling_size_MHz": 4.93, "highest_NQR_line_MHz": 1.44}, "O9": {"Vzz_1e21_V_per_m2": 5.79, "asymmetry": 0.44, "Vzz_axis": "towards a neighbouring Si", "isotope": "17O", "quadrupole_coupling_size_MHz": 3.58, "highest_NQR_line_MHz": 1.04}, "O10": {"Vzz_1e21_V_per_m2": 5.25, "asymmetry": 0.45, "Vzz_axis": "at 13° to its shortest bond (to Si)", "isotope": "17O", "quadrupole_coupling_size_MHz": 3.25, "highest_NQR_line_MHz": 0.94}, "F": {"Vzz_1e21_V_per_m2": -2.7, "asymmetry": 0.1}}}, "ground_state": {"method": "r²SCAN", "program": "our DFT code", "energy_above_hull_meV_per_atom": 0, "magnetic_order_without_4f_moments": "none"}, "notes_on_the_results": {"notes": ["In 10²¹ V/m², Vzz comes out as −14.5 (asymmetry 0.81) at Ho1, +16.1 (asymmetry 0.79) at Ho2 and −22.9 (asymmetry 0.62) at Ho3. That isn't given as a value, since the 4f electrons are frozen as a round shell, which leaves out their own gradient.", "By Löwdin's projections, O6's p orbital along the axis of Vzz holds 1.60 electrons, and the two across it 1.79 each on average; O8's p orbital along the axis of Vzz holds 1.59 electrons, and the two across it 1.80 each on average; O9's p orbital along the axis of Vzz holds 1.61 electrons, and the two across it 1.75 each on average. These counts move charge from anions to cations, so they compare only between sites with like neighbours, and to about 0.03 electron. In our tests such counts followed large changes of a gradient, but not always those of about 10%.", "Where the asymmetry is near 1, Vzz's sign and axis say little."]}, "run_times": {"this_property": ["Our DFT code, r²SCAN single point with electric field gradients (68 atoms, 48 k-points): 39 s on 16 vCPUs (AMD EPYC).", "Our DFT code, r²SCAN single point (68 atoms, 48 k-points): 69 s on 16 vCPUs (AMD EPYC).", "Together these used 29 vCPU-minutes."]}}